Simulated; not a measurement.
{"formula": "Mg3Zn2Ga4", "space_group": "C2/m", "property": "optical response and colour of a metal", "method": {"name": "r²SCAN", "program": "dft", "known_error": "In our tests on 21 metals, its reflectance near 633 nm missed the measured one by 4 percentage points in the median, but by 19 to 28 in copper, TiN and AuAl₂, and in an earlier test by 38 in VN."}, "notes": ["The spectrum is that of independent particles, without local fields or spin–orbit coupling. The free electrons' damping isn't calculated, but taken as 0.1 eV. The transitions between bands are smeared by 0.1 eV, and their lifetimes, which would smooth peaks and dips, are left out.", "A reflectance is a flat surface's at normal incidence, and the colour is that of its mirror reflection in daylight. They and ε are means over polarisations. The film is free-standing and has that mean ε, and the sunlight is AM1.5G. The sphere is far smaller than the wavelength, and a value for a range is a mean over photon energy.", "The lowest plasmon is taken as the first energy at which ε₁ rises through zero with an ε₂ under 2, or under 5 if that zero is sharp. The strongest peak of energy loss can lie far higher. Over 8 eV ε₁ often grazes zero, so the plasmon can be many eV wide, and another zero could have counted. Its energy hasn't been tested against measurement."], "values": {"unscreened_plasma_energy_of_free_electrons_eV": 6.27, "least_unscreened_plasma_energy_over_polarisations_eV": 5.63, "polarisation_of_plasmon_and_onset": "in the direction in which the crystal conducts best", "lowest_plasmon_eV": 13.24, "interband_onset_eV": null, "reflectance_percent": {"450 nm": 75, "550 nm": 74, "633 nm": 71, "650 nm": 70}, "permittivity_at_633_nm": {"ε1": -6.3, "ε2": 47}, "interband_ε2": {"0.5 eV": 38, "0.75 eV": 49, "1 eV": 41, "1.25 eV": 36, "1.5 eV": 31, "2 eV": 46, "3 eV": 16, "5 eV": 3.0}, "plasmonic_quality_−ε1/ε2_at_633_nm": 0.14, "colour_CIELAB": {"L*": 89, "a*": -2, "b*": -1, "C*": 2}, "sunlight_absorbed_by_an_opaque_piece_percent": 29, "daylight_through_a_10_nm_film_percent": 8, "width_of_hyperbolic_range_eV": 0.0, "absorption_of_a_small_sphere_in_water_um2_per_um3": {"400 to 700 nm": 7.6, "700 to 1350 nm": 3.3}, "mean_interband_ε2_from_800_to_2500_nm": 39}, "structure": {"cell": {"a": 9.775, "b": 4.198, "c": 8.541, "beta": 113.14}, "sites": [["Mg", "2a", 0, 0, 0], ["Mg", "4i", 0.3191, 0, 0.3742], ["Zn", "4i", 0.4068, 0, 0.7389], ["Ga", "4i", 0.0163, 0, 0.3577], ["Ga", "4i", 0.2518, 0, 0.9104]], "relaxed_in": "r²SCAN", "starting_structure": "a calculated one from the Alexandria database"}, "ground_state": {"method": "r²SCAN", "program": "dft", "energy_above_hull_meV_per_atom": 35, "magnetic_order": "none"}, "notes_on_the_results": {"notes": ["The free electrons' plasma energy is 6.27 eV (7.2 nearly perpendicular to the bc plane, 5.8 along b and 5.6 at 5° from c). The plasmon is given for light polarised in the direction in which the crystal conducts best. With the transitions between bands, the lowest plasmon lies at 13.24 eV, where that polarisation's ε₁ rises through zero and ε₂, with the free electrons' part, is 0.25.", "Up to 8 eV, the mean ε₂ of the transitions between bands has local peaks of 49 at 0.8 eV and 47 at 1.9 eV. For light polarised in the direction in which the crystal conducts best, the ε₂ of the transitions between bands is already over 1 at 0.3 eV, the lowest energy that is looked at, so no onset is given. A clear window, in which it stays under 1 just above the plasmon, is looked for only where the plasmon lies under 5 eV.", "At 633 nm, by axis, ε is −26 + 25i at 50° from a, −8.0 + 71i at 27° from c and 15 + 44i along b. Depending on the polarisation, the reflectance runs from 62 to 78%, a contrast of 16 points.", "Between 0.5 and 5 eV, a small sphere of it in water absorbs with its most prominent peak at 1.34 eV, where its cross-section for each volume is 4.0 μm² per μm³ and ε is 3.1 + 26i for the polarisation that absorbs most. By 5 eV that cross-section has risen further, to 63. The sphere's plasmon needs ε₁ near −3.5 and a small ε₂.", "From 1.20 eV to 2.20 eV, ε₁ is negative for one polarisation and positive for another. But to count as hyperbolic it has to be larger in size than ε₂ in both, and no such range is 0.05 eV wide. Within that stretch it comes nearest at 1.48 eV, where ε is −29 + 42i at 45° from a and 24 + 29i at 22° from c."]}, "run_times": {"this_property": ["r²SCAN single point with independent-particle optics (9 atoms, 450 k-points, 103 bands, k·p interpolation between the k-points): 38 s on 16 vCPUs (AMD EPYC)."]}}